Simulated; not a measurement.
{"formula": "Sc3Ni6In2", "space_group": "Im-3m", "property": "optical response and colour of a metal", "method": {"name": "r²SCAN", "program": "dft", "known_error": "In our tests on 21 metals, its reflectance near 633 nm missed the measured one by 4 percentage points in the median, but by 19 to 28 in copper, TiN and AuAl₂, and in an earlier test by 38 in VN."}, "notes": ["The spectrum is that of independent particles, without local fields or spin–orbit coupling. The free electrons' damping isn't calculated, but taken as 0.1 eV. The transitions between bands are smeared by 0.1 eV, and their lifetimes, which would smooth peaks and dips, are left out.", "A reflectance is a flat surface's at normal incidence, and the colour is that of its mirror reflection in daylight. They and ε are means over polarisations. The film is free-standing and has that mean ε, and the sunlight is AM1.5G. The sphere is far smaller than the wavelength, and a value for a range is a mean over photon energy.", "The lowest plasmon is taken as the first energy at which ε₁ rises through zero with an ε₂ under 2, or under 5 if that zero is sharp. The strongest peak of energy loss can lie far higher. Over 8 eV ε₁ often grazes zero, so the plasmon can be many eV wide, and another zero could have counted. Its energy hasn't been tested against measurement."], "structure": {"cell": {"a": 8.818}, "sites": [["Sc", "12e", 0.2938, 0, 0], ["Ni", "24h", 0, 0.3507, 0.3507], ["In", "8c", 0.25, 0.25, 0.25]], "relaxed_in": "r²SCAN", "starting_structure": "a guess, made by putting other elements into a known structure and scaling its cell"}, "values": {"unscreened_plasma_energy_of_free_electrons_eV": 2.2, "lowest_plasmon_eV": 13.37, "interband_onset_eV": null, "reflectance_percent": {"450 nm": 55, "550 nm": 64, "633 nm": 65, "650 nm": 66}, "permittivity_at_633_nm": {"ε1": -9.9, "ε2": 23}, "interband_ε2": {"0.5 eV": 106, "0.75 eV": 49, "1 eV": 32, "1.25 eV": 33, "1.5 eV": 48, "2 eV": 22, "3 eV": 9.7, "5 eV": 6.3}, "plasmonic_quality_−ε1/ε2_at_633_nm": 0.44, "colour_CIELAB": {"L*": 84, "a*": 0, "b*": 7, "C*": 7}, "sunlight_absorbed_by_an_opaque_piece_percent": 37, "daylight_through_a_10_nm_film_percent": 23, "absorption_of_a_small_sphere_in_water_um2_per_um3": {"400 to 700 nm": 19, "700 to 1350 nm": 3.5}, "mean_interband_ε2_from_800_to_2500_nm": 48}, "ground_state": {"method": "r²SCAN", "program": "dft", "energy_above_hull_meV_per_atom": 78, "magnetic_order": "none"}, "notes_on_the_results": {"notes": ["The mean ε₁ first rises through zero at 0.32 eV, but with an ε₂ of 115 that is too damped to count as a plasmon. The lowest zero that is sharp, or has little loss, is the plasmon at 13.37 eV.", "Up to 8 eV, the mean ε₂ of the transitions between bands has local peaks of 48 at 1.5 eV and 13 at 3.7 eV. It is already over 1 at 0.3 eV, the lowest energy that is looked at, so no onset is given. A clear window, in which it stays under 1 just above the plasmon, is looked for only where the plasmon lies under 5 eV.", "Between 0.5 and 5 eV, a small sphere of it in water absorbs with its most prominent peak at 3.20 eV, where its cross-section for each volume is 38 μm² per μm³ and ε is −1.8 + 8.7i. By 5 eV that cross-section has risen further, to 83. The sphere's plasmon needs ε₁ near −3.5 and a small ε₂."]}, "run_times": {"this_property": ["r²SCAN single point with independent-particle optics (22 atoms, 6×6×6 k-mesh, 362 bands, k·p interpolation between the k-points): 4.0 min on 4 vCPUs (Intel Xeon)."]}}